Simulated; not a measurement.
{"formula": "C34H28CoN4O10", "space_group": "P-1", "property": "Bader charges", "method": {"name": "r²SCAN+rVV10, with Bader's analysis of the density", "program": "our DFT code", "known_error": "In our tests on over 100 crystals, our DFT code's and VASP's mean charges of an element differed by 0.01 e in the median, and by about 0.3 e at most, in perchlorates, where our DFT code's match a calculation with all the electrons."}, "notes": ["Sites are numbered by element in the order of the structure's list, and are given only where an element's atoms differ by 0.05 e or more.", "A Bader charge is not an oxidation state: in a salt it's usually smaller, and in an alloy it also counts how the atoms share the space.", "Our own script averages the atoms' charges, and gives any maximum of the density on a bond between two like atoms of a non-metal or metalloid to those atoms.", "The remaining notes are on the crystal's structure and ground state.", "Without a U, the gap in r²SCAN+rVV10 of a compound with moments on an open d shell can be several times too narrow.", "r²SCAN+rVV10 can choose the wrong magnetic order, or give one to a crystal that really has none."], "caution": "The crystal's structure or ground state is in some doubt; see the notes after the results.", "values": {"mean_charges_e": {"N": -1.35, "H": 0.21, "Co": 1.43, "C": 0.32, "O": -1.27}, "charges_of_unlike_sites_e": {"N1": -1.32, "N2": -1.38, "H1": 0.07, "H2": 0.1, "H3": 0.08, "H4": 0.1, "H5": 0.09, "H6": 0.63, "H7": 0.64, "H8": 0.07, "H9": 0.13, "H10": 0.1, "H11": 0.57, "H12": 0.07, "H13": 0.17, "H14": 0.09, "C1": 0.53, "C2": -0.03, "C3": -0.05, "C4": -0.01, "C5": 0.54, "C6": -0.03, "C7": 1.74, "C8": 0.51, "C9": -0.03, "C10": -0.04, "C11": 0.02, "C12": 0.01, "C13": 0.52, "C14": -0.01, "C15": 0.03, "C16": 1.75, "C17": -0.03}, "mean_basin_volumes_Å3": {"N": 13.1, "H": 5.1, "Co": 9.0, "C": 9.9, "O": 16.6}}, "structure": {"cell": {"a": 8.815, "b": 9.651, "c": 9.927, "alpha": 93.26, "beta": 115.22, "gamma": 106.4}, "sites": [["N", "2i", 0.0229, 0.152, 0.172], ["N", "2i", 0.3712, 0.8988, 0.6505], ["H", "2i", 0.0105, 0.3159, 0.0474], ["H", "2i", 0.0187, 0.4956, 0.2399], ["H", "2i", 0.0357, 0.0024, 0.3126], ["H", "2i", 0.0521, 0.4031, 0.6187], ["H", "2i", 0.0597, 0.1729, 0.5244], ["H", "2i", 0.135, 0.8553, 0.1849], ["H", "2i", 0.2811, 0.908, 0.1268], ["H", "2i", 0.2381, 0.5435, 0.001], ["H", "2i", 0.2921, 0.958, 0.441], ["H", "2i", 0.3549, 0.7571, 0.3288], ["H", "2i", 0.3535, -0.0045, 0.6955], ["H", "2i", 0.4749, 0.5658, 0.3578], ["H", "2i", 0.4554, 0.8338, 0.8568], ["H", "2i", 0.4759, 0.3738, 0.2362], ["Co", "1a", 0, 0, 0], ["C", "2i", 0.0203, 0.2882, 0.1545], ["C", "2i", 0.0242, 0.3879, 0.2619], ["C", "2i", 0.0238, 0.4396, 0.5116], ["C", "2i", 0.0329, 0.3469, 0.3975], ["C", "2i", 0.0366, 0.1139, 0.3033], ["C", "2i", 0.0455, 0.2076, 0.4189], ["C", "2i", 0.1663, 0.2612, 0.8932], ["C", "2i", 0.3417, 0.8802, 0.5058], ["C", "2i", 0.3367, 0.3848, 0.9371], ["C", "2i", 0.3529, 0.5244, -0.0005], ["C", "2i", 0.3778, 0.7689, 0.4457], ["C", "2i", 0.4441, 0.6726, 0.536], ["C", "2i", 0.4346, 0.8093, 0.7412], ["C", "2i", 0.4808, 0.5566, 0.4685], ["C", "2i", 0.4709, 0.6947, 0.6867], ["C", "2i", 0.4755, 0.2127, 0.8654], ["C", "2i", 0.485, 0.3596, 0.9361], ["O", "2i", 0.0212, 0.2753, 0.8032], ["O", "2i", 0.183, 0.1557, 0.9609], ["O", "2i", 0.2082, 0.9429, 0.1645], ["O", "2i", 0.3378, 0.1425, 0.7424], ["O", "2i", 0.3916, 0.8266, 0.0671]], "relaxed_in": "r²SCAN+rVV10", "starting_structure": "a measured one from the Crystallography Open Database"}, "ground_state": {"method": "r²SCAN+rVV10", "program": "our DFT code", "energy_above_hull_meV_per_atom": 194, "magnetic_order": "ferromagnetic", "kind_of_order_is_decided_in_this_method": false}, "notes_on_the_results": {"notes": ["The remaining notes are on the crystal's structure and ground state.", "Its volume ends 5% smaller than in the measured structure from which it began. The calculation leaves out thermal and zero-point expansion.", "The magnetic order is undecided, since the lowest states are too close to rank with confidence. The spins lie 8.8 Å or more apart and hardly couple, so they would be paramagnetic at all but the lowest temperatures."]}, "run_times": {"this_property": ["Our DFT code, r²SCAN+rVV10 single point with Bader charges (77 atoms, 72 k-points, spin-polarised): 4.9 min on 16 vCPUs (AMD EPYC)."]}}